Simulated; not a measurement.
{"formula": "K2Hg3Sn2S8", "space_group": "Aea2", "property": "relaxed structure and ground state", "method": {"name": "r²SCAN+D3", "program": "dft", "in_general": "The crystal is relaxed with density functional theory in a plane-wave PAW code, using r²SCAN+D3, with spin. That is r²SCAN, a meta-GGA functional, with the D3(BJ) correction for dispersion forces. DFT starts from a learned potential's guess (PET-MAD or PET-OMat) where that lies near the starting structure, and from the starting structure too where the guess goes far. A few collinear magnetic orders are tried wherever a moment survives, and the relaxation keeps the starting symmetry unless such an order lowers it. All this is at 0 K, for perfectly ordered crystals, without zero-point energy, spin–orbit coupling or a Hubbard U. D3 adds an attraction between pairs of atoms, whose strength goes by their elements and their numbers of neighbours. It is used with Becke–Johnson damping and without its three-body term. D4 has one, but its pair terms differ too, since they depend on charges and have other fitted numbers. In the binding between layers, chains or molecules, that difference outweighed the triples in about half of 38 crystals that we compared. For some elements the pairs' strength can change abruptly with the number of neighbours, which put steps of up to 75 meV per atom in the energies of their measured crystals as we scaled the cells. Such steps turned up with Cr, Mn, Fe, Co, Ni, Ge, Mo, Tc, Ru, Pd, In, Sn, W, Re, Tl and Pb, though seldom with some of them."}, "notes": ["The dispersion term of r²SCAN+D3 can change abruptly with an atom's number of neighbours. As we scaled measured crystals' cells, this put steps of up to 6 meV per atom in the energies of some with Sn. We didn't check this crystal or its elements' references for such a step. One could make its cell and energy wrong."], "structure": {"cell": {"a": 19.594, "b": 9.956, "c": 8.354}, "sites": [["K", "8b", 0.12, 0.2123, 0], ["Hg", "4a", 0, 0, 0.3503], ["Hg", "8b", 0.2449, 0.4644, 0.1845], ["Sn", "8b", 0.1317, 0.2183, 0.5021], ["S", "8b", 0.0279, 0.2304, 0.3441], ["S", "8b", 0.1242, 0.0161, 0.6606], ["S", "8b", 0.1331, 0.4206, 0.661], ["S", "8b", 0.2309, 0.2154, 0.3438]], "relaxed_in": "r²SCAN+D3", "starting_structure": "a measured one from the Crystallography Open Database", "before_relaxation": {"space_group": "Aea2", "cell": {"a": 19.563, "b": 9.853, "c": 8.467}, "sites": [["K", "8b", 0.1163, 0.2066, 0], ["Hg", "4a", 0, 0, 0.3543], ["Hg", "8b", 0.2452, 0.4607, 0.1953], ["Sn", "8b", 0.1332, 0.215, 0.5071], ["S", "8b", 0.0308, 0.2302, 0.3483], ["S", "8b", 0.125, 0.0108, 0.6609], ["S", "8b", 0.1328, 0.4167, 0.665], ["S", "8b", 0.233, 0.2126, 0.3537]]}}, "values": {"volume_Å3_per_atom": 27.16, "density_g_per_cm3": 4.78, "formation_energy_eV_per_atom": -0.665, "band_gap_eV": 1.61, "least_direct_gap_eV": 2.28, "magnetic_order": "none"}, "measured": ["Measured at an unlisted temperature: a = 19.563 Å, b = 9.853 Å and c = 8.467 Å (Liao et al., Journal of the American Chemical Society, 2003; COD 4114010). The relaxed volume is 0.1% smaller. In the measured cell, the relaxed fractional coordinates put every atom within 0.10 Å of its measured place."], "notes_on_the_results": {"notes": ["Relaxed K₂Hg₃Sn₂S₈: space group Aea2, 30 atoms in the primitive cell, 27.16 Å³ per atom, 4.78 g/cm³", "Neighbours: K has 8 S at 3.20 to 3.60 Å [KS₈ triangular dodecahedron]. Hg1 has 4 S (2 at 2.36 and 2 at 3.15 Å, the nearest two 178° apart) [HgS₄, with angles of 86, 92, 120 and 178°; 2 more S at 3.56 Å]. Hg2 has 4 S (2 at 2.43 to 2.44 and 2 at 2.83 to 2.87 Å, the nearest two 170° apart) [HgS₄, with angles of 89 to 170°]. Sn has 4 S (1 at 2.35, 2 at 2.41 and 1 at 2.43 Å) [SnS₄ tetrahedron, angles 105 to 113°]. S1 and S2 have 1 Hg at 2.36 to 2.43 Å, 1 Sn at 2.41 to 2.43 Å (Hg–S–Sn 98 to 99°) and 2 K at 3.23 to 3.44 Å. S3 has 1 Sn at 2.41 Å, 2 Hg at 2.44 and 3.15 Å and 2 K at 3.21 and 3.52 Å. S4 has 1 Sn at 2.35 Å, 2 Hg at 2.83 and 2.87 Å and 2 K at 3.20 and 3.60 Å. The shortest Hg–Sn distance is 3.61 Å and K–Hg 3.83 Å.", "Formation energy: −0.665 eV per atom, from bcc K (space group Im-3m), solid Hg (space group R-3m), grey Sn (space group Fd-3m) and orthorhombic S₈ (space group Fddd).", "Magnetism: no moments survive from a start with parallel spins.", "Band gap (r²SCAN+D3): 1.61 eV, indirect, from the zone-boundary point k = (0, 1, 0) to Γ. The least direct gap is 2.28 eV, at Γ. Here k is in the reciprocal axes of the conventional cell."]}, "run_times": {"this_calculation": ["r²SCAN+D3 single point, 2 runs (30 atoms): 31 s (16 k-points, spin-polarised) and 57 s (50 k-points) on 16 vCPUs.", "r²SCAN+D3 relaxation (30 atoms, 16 k-points, 7 steps): 21 s on 16 vCPUs (AMD EPYC).", "r²SCAN+D3 single point with band energies, 2 runs (30 atoms, 16 k-points): 14 s (bands at 8 k-points) and 24 s (bands at 35 k-points) on 16 vCPUs (AMD EPYC).", "s-dftd3, D3 dispersion energies at several volumes (30 atoms): 2 s on 4 vCPUs (AMD EPYC).", "Together these used 39 vCPU-minutes."]}}